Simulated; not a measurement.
{"formula": "MgCd3S4", "space_group": "P-43m", "property": "Raman spectrum", "method": {"name": "harmonic modes at Γ, from force constants by displacements in r²SCAN+rVV10, and Born charges and Raman tensors by perturbation theory in r²SCAN, with Placzek's formula for a powder's areas at 532 nm and 300 K, off resonance", "program": "The DFT code, with our own scripts for the modes, their symmetries and their areas", "known_error": "In our tests on 40 insulators, half of 110 measured Raman lines were met within 1.4%, and nine in ten within 7%; the line of largest area was the one that is measured strongest in 8 of 10 crystals (whose spectra we took from memory), and no efficiency was set against a measured one."}, "notes": ["Strongest means of largest area. Widths aren't calculated, and a narrow line may stand taller.", "Stability away from Γ wasn't calculated.", "The remaining notes are on the crystal's structure and ground state.", "The gap in r²SCAN+rVV10 is typically 20 to 30% too narrow, by our tests."], "caution": "Some of these results are doubtful; see the notes after them.", "values": {"lines_allowed_by_symmetry": 6, "strongest_line_cm-1": 74, "strongest_line_percent_of_area": 68, "strongest_line_efficiency_1e-9_per_cm_per_sr": 200, "total_efficiency_1e-9_per_cm_per_sr": 290, "lines": [{"frequency_cm-1": 74, "symmetry": "T2", "area_percent_of_strongest": 100, "kinetic_energy_and_motion": "Cd 65%, S 21%"}, {"frequency_cm-1": 190, "symmetry": "T2", "area_percent_of_strongest": 37, "kinetic_energy_and_motion": "Cd 51%, S 30%, Mg 19%"}, {"frequency_cm-1": 251, "symmetry": "T2", "area_percent_of_strongest": 1, "kinetic_energy_and_motion": "S 80%, Cd 16%; stretches Cd–S"}, {"frequency_cm-1": 290, "symmetry": "A1", "area_percent_of_strongest": 4, "kinetic_energy_and_motion": "S 100%"}, {"frequency_cm-1": 292, "symmetry": "E", "area_percent_of_strongest": 3, "kinetic_energy_and_motion": "S 100%; stretches Cd–S"}, {"frequency_cm-1": 338, "symmetry": "T2", "area_percent_of_strongest": 2, "kinetic_energy_and_motion": "Mg 58%, S 42%; stretches Mg–S"}], "optical_modes_by_where_symmetry_allows_them": {"Raman": "A1 + E", "Raman and infrared": "4T2", "neither Raman nor infrared": "2T1"}, "mean_electronic_permittivity": 4.94}, "structure": {"cell": {"a": 5.798}, "sites": [["Mg", "1a", 0, 0, 0], ["Cd", "3c", 0, 0.5, 0.5], ["S", "4e", 0.2435, 0.2435, 0.2435]], "relaxed_in": "r²SCAN+rVV10", "starting_structure": "a calculated one from the Alexandria database"}, "ground_state": {"method": "r²SCAN+rVV10", "program": "dft", "energy_above_hull_meV_per_atom": 17, "magnetic_order": "none"}, "notes_on_the_results": {"notes": ["With a least direct gap of only 2.09 eV in r²SCAN+rVV10, the Raman strengths are rough, and in our test a gap of 1.2 eV gave ZnO the wrong strongest line. They grow fast as a gap narrows, so any error in the gap shows in them, and a laser of 2.33 eV that is near the real gap, or above it, gives other strengths, by resonance.", "Polar modes are given at their transverse frequencies, with only the Raman area that is scattered within about 15 cm⁻¹ of those. Their longitudinal and oblique waves scatter at other frequencies, up to 369 cm⁻¹, and are left out of the lines, the total and the shares."]}, "run_times": {"this_property": ["r²SCAN+rVV10 finite-difference Γ-point phonons with their ground state (8 atoms, 5×5×5 k-mesh): 23 s on 16 vCPUs (AMD EPYC).", "r²SCAN DFPT permittivity and Born charges with their ground state (8 atoms, 5×5×5 k-mesh, 5×5×5 k-mesh for the density and further k-points of its own for the field's response): 27 s on 4 vCPUs (AMD EPYC).", "r²SCAN DFPT Raman tensors and χ⁽²⁾ with their ground state (8 atoms, 4×4×4 k-mesh, 6×6×6 k-mesh for the density and further k-points of its own for the field's response): 51 s on 16 vCPUs (AMD EPYC).", "Together these used 22 vCPU-minutes."]}}